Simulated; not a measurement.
{"formula": "CsUNb2O8", "space_group": "P-3m1", "property": "band gap", "method": {"name": "HSE06, without phonons or spin–orbit coupling", "program": "dft", "known_error": "We have no test on such magnets, and in our tests on four magnetic dioxides of actinides HSE06 missed the measured gap by 0.3 eV on average."}, "notes": ["The least direct gap is taken within one spin.", "Spin–orbit coupling, which is left out, splits a partly filled f shell, and may change this gap markedly.", "The remaining notes are on the crystal's structure and ground state.", "The ground state's moments on uranium are the spins alone, without the orbital moments that spin–orbit coupling brings. The real moments on uranium, and their order, may be quite different, or they may vanish.", "r²SCAN+U can choose the wrong magnetic order, or give one to a crystal that really has none."], "caution": "The crystal's structure or ground state is in some doubt; see the notes after the results.", "structure": {"cell": {"a": 6.084, "c": 8.203}, "sites": [["Cs", "1a", 0, 0, 0], ["U", "1b", 0, 0, 0.5], ["Nb", "2d", "1/3", "2/3", 0.2714], ["O", "2d", "1/3", "2/3", 0.0589], ["O", "6i", 0.1634, 0.8366, 0.3442]], "relaxed_in": "r²SCAN+U (U = 1 eV on uranium)", "starting_structure": "a calculated one from the Alexandria database"}, "values": {"band_gap_eV": 3.75, "gap_type": "indirect, but nearly direct", "valence_top_at": "K", "conduction_bottom_at": "A", "least_direct_gap_eV": 3.76, "least_direct_gap_at": "A", "band_gap_with_spin_orbit_eV": null, "sizes_of_the_largest_moments_within_atomic_spheres_μB": {"U": 0.89}}, "ground_state": {"method": "r²SCAN+U", "program": "dft", "energy_above_hull_meV_per_atom": 99, "band_gap_eV": 2.43, "band_gap_with_spin_orbit_eV": 2.1, "magnetic_order": "ferromagnetic", "kind_of_order_is_decided_in_this_method": false}, "notes_on_the_results": {"notes": ["Both edges belong to the majority spin.", "HSE06 with spin–orbit coupling isn't set up here for magnets. The change that the coupling makes in r²SCAN+U would leave a gap of 3.42 eV, but what it does to this partly filled shell there needn't hold in HSE06.", "The remaining notes are on the crystal's structure and ground state.", "The magnetic order is undecided, since the lowest states are too close to rank with confidence."]}, "run_times": {"this_property": ["HSE06 single point with band energies, 2 runs (12 atoms, 36 k-points, bands at 3 k-points, spin-polarised): 57 s each on 16 vCPUs (AMD EPYC).", "PBEsol+U single point, 2 runs (12 atoms, 18 k-points, spin-polarised): 12 s each on 4 vCPUs (Intel Xeon).", "PBEsol+U search for the lowest filling of the orbitals (12 atoms, 18 k-points, spin-polarised, light settings): 1.8 min on 4 vCPUs (Intel Xeon).", "Together these used 39 vCPU-minutes."]}}